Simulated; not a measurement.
{"material": "amorphous SiO₂/largely crystalline HfO₂ with an oxide layer of 75% Ge and 25% Y", "family": "dipole layers between amorphous silica and largely crystalline hafnia", "design": {"dopant": "Ge", "codopant": "Y", "share": 25}, "added_cations_1e14_per_cm2": {"Ge": 5.44, "Y": 1.81}, "method": "Learned potentials made this structure. NEP89 quenched the two films, and PET-MAD relaxed them, and then, with every mass set to 25 u, melted the middle of the stack at 5000 K, held it at 3200 K for 4.5 ps, cooled it to 1400 K in 9 ps and then to 100 K, and relaxed it. r²SCAN at 500 eV (PAW, Γ point, dipole correction) then relaxed it for up to 12 steps, towards 0.12 eV/Å. Atoms tagged 0 stayed where the potentials put them, and those tagged 2 moved as one body. The undoped stacks' and crystalline oxides' values were calculated beforehand in the DFT code, with the same PAW files. A threshold shift is the vacuum step of a blank, which is the same stack with a layer of HfO₂, less this stack's.", "check_against_measurements": "This method missed its check: for six elements, differences between mean shifts were 0.32 V off, where 0.25 was allowed and predicting no change gives 0.44. That supports a large change's direction, and not its size. The other quantities are unchecked. No measured shift was compared for Ge. Measured with Y alone, in other stacks: −0.14 V for 0.1 nm of its oxide, and −0.22 V for 0.7 nm (Zheng et al., IEEE Transactions on Electron Devices, 2022).", "limits": "There is no silicon channel, gate metal or fixed charge, and the layer was put at the interface by hand. The potentials have no explicit long-range electrostatics. PET-MAD's energies favour large dipoles more than r²SCAN's do, so it probably exaggerates differences between layers. The slab's free faces can set its gap. The melt's height is fixed by an assumed volume for each oxide, which the added thickness mostly repeats.", "note": "This is one small glass. Its step scatters from glass to glass by 0.6 to 1.2 V, depending on the layer, so only the mean of many is a prediction. A state's shares are as the DFT code divides it among the atoms, and another division would give other shares.", "zero_of_the_shifts": "The blank only adds HfO₂ to HfO₂, which should shift nothing, yet its vacuum step lies 0.26 ± 0.05 V from that of the stack with no layer, for an unknown cause. So the zero of these shifts is unsure by about that much, and those from the blank were mostly more negative than the measured ones. This layer's mean shift is negative from the blank and positive from the stack with no layer, so the calculation doesn't show which way it moves a threshold.", "threshold_shift_of_all_cells_V": {"mean": -0.084, "standard_error": 0.071, "cells": 126, "mean_from_the_stack_with_no_layer": 0.177}, "r2SCAN": {"vacuum_step_hafnia_less_silica_eV": -2.205, "slab_gap_eV": 3.912, "highest_filled_state_shares": {"O": 0.96, "Si": 0.03, "Hf": 0.01, "Y": 0.0, "Ge": 0.0}, "lowest_empty_state_shares": {"O": 0.54, "Si": 0.01, "Hf": 0.26, "Y": 0.01, "Ge": 0.19}, "threshold_shift_V": 0.261, "largest_force_left_eV_per_angstrom": 0.071, "dopants": {"Ge": {"effective_coordination_number": 4.16, "oxygen_bond_angstrom": 1.774, "share_of_its_oxygens_on_Si": 0.41, "share_of_its_oxygens_on_Hf": 0.5}, "Y": {"effective_coordination_number": 4.91, "oxygen_bond_angstrom": 2.254, "share_of_its_oxygens_on_Si": 0.6, "share_of_its_oxygens_on_Hf": 0.6}}, "Si_O_Si_bridges": 39, "oxygens_on_one_Si": 18, "O_O_bonds": 0}, "structure_from_the_learned_potentials": {"cell_angstrom": [10.5, 10.5, 29.0], "elements": "O O O O O Si Si O Si Si Si Si O O O O O O Si O O O Si O Si Si O Si Si O O O O O O Si O O O O Si O O O O Si Si Si O O O Si Si Si O O O O O O O Si O O O Si O O Si Si O O Hf Hf O Hf Hf O Hf O O O O O Hf O O O O Hf O O Hf Hf Hf Hf Hf O Hf O O Hf Hf O O O O O O O O Hf O O Hf O Hf O O O O O Hf O O Hf O O O O O Hf O O O O Hf O Hf O O O Hf O O O O Y O O Ge Ge O O O Y O O O Ge O O Ge O Ge O Ge", "tags": "11100010101011010011110001001100010111001110101101010011110111000111000021212112221112111112212111112221211122222222222121111112212221112112122211111111111111111111111", "positions_angstrom": [[7.499, 0.752, 9.616], [1.473, 7.403, 9.947], [5.954, 3.885, 14.54], [3.056, 2.138, 5.165], [9.836, 2.84, 7.458], [6.588, 8.017, 8.415], [8.763, 4.738, 11.274], [6.633, 6.939, 7.211], [2.797, 8.185, 9.227], [5.746, 5.693, 6.723], [4.041, 6.304, 13.125], [9.728, 3.36, 5.904], [9.493, 9.635, 10.287], [1.654, 0.762, 14.018], [7.892, 8.933, 8.26], [1.45, 9.709, 11.382], [4.562, 0.267, 6.333], [6.863, 2.815, 7.398], [6.604, 6.499, 11.214], [9.566, 3.431, 10.759], [7.185, 2.217, 11.868], [6.42, 7.433, 9.903], [1.737, 2.535, 5.999], [1.404, 1.349, 7.075], [3.181, 6.99, 6.578], [0.741, 5.93, 9.962], [0.522, 5.616, 8.407], [4.098, 9.515, 7.199], [10.34, 9.668, 11.658], [6.16, 10.387, 13.425], [2.936, 9.624, 8.351], [5.341, 8.984, 8.088], [10.031, 4.957, 6.029], [2.556, 9.22, 15.578], [1.696, 6.51, 6.177], [0.626, 1.561, 13.085], [3.742, 8.445, 10.502], [3.724, 9.927, 12.875], [3.284, 7.019, 8.213], [5.412, 4.876, 8.084], [4.926, 0.465, 12.544], [0.684, 1.922, 9.49], [2.732, 7.222, 12.739], [1.871, 3.975, 6.767], [1.341, 2.424, 11.928], [6.883, 3.196, 5.803], [10.469, 4.127, 14.664], [0.666, 3.095, 10.61], [3.531, 8.483, 6.076], [7.565, 7.107, 12.353], [0.426, 2.668, 5.043], [6.144, 10.45, 15.06], [5.512, 3.273, 8.198], [0.095, 1.511, 8.031], [9.88, 5.992, 10.927], [7.355, 5.15, 10.59], [1.455, 4.52, 10.432], [7.097, 1.163, 15.402], [6.562, 4.777, 5.674], [4.483, 1.973, 12.996], [10.093, 8.431, 12.618], [8.549, 10.164, 9.073], [9.449, 0.382, 7.933], [4.343, 6.039, 5.998], [8.344, 2.953, 5.196], [6.493, 1.605, 10.56], [5.687, 2.731, 9.694], [5.151, 6.19, 11.922], [0.892, 5.282, 6.869], [4.426, 1.811, 5.956], [4.299, 2.592, 7.379], [5.72, 2.302, 5.108], [7.419, 1.8, 23.527], [9.097, 4.082, 17.582], [2.166, 0.657, 23.946], [9.147, 7.401, 16.851], [3.918, 1.807, 23.526], [5.163, 1.848, 19.468], [0.651, 2.47, 19.85], [2.163, 5.91, 23.954], [0.415, 3.06, 21.948], [9.166, 8.35, 23.896], [7.66, 0.739, 19.271], [9.054, 4.153, 15.519], [3.953, 0.118, 19.54], [5.67, 0.656, 23.95], [0.724, 3.467, 18.078], [4.51, 0.103, 15.474], [2.576, 1.766, 19.687], [7.119, 2.641, 19.831], [7.084, 3.814, 18.218], [0.413, 5.585, 22.14], [3.914, 7.06, 23.524], [0.635, 8.766, 19.744], [9.166, 9.718, 22.417], [6.024, 5.68, 18.574], [7.365, 9.03, 19.722], [3.215, 3.733, 17.731], [9.351, 6.794, 13.336], [6.917, 7.184, 19.39], [9.164, 5.908, 23.957], [0.415, 1.803, 23.527], [5.667, 9.721, 22.421], [5.609, 9.756, 20.337], [5.666, 5.912, 23.953], [2.258, 9.715, 20.292], [8.434, 9.3, 17.799], [1.983, 4.24, 20.248], [7.418, 0.335, 22.129], [5.665, 3.098, 23.901], [9.167, 3.095, 23.909], [2.165, 9.724, 22.418], [2.162, 8.351, 23.89], [0.415, 8.311, 21.937], [7.416, 7.057, 23.526], [0.415, 0.338, 22.131], [9.165, 4.467, 22.434], [7.425, 3.058, 21.948], [5.662, 8.353, 23.896], [9.088, 1.994, 17.198], [3.916, 8.312, 21.938], [3.358, 2.507, 15.303], [1.963, 5.593, 18.462], [4.006, 5.532, 19.06], [1.94, 1.131, 16.784], [3.865, 3.466, 19.73], [10.303, 5.87, 17.665], [7.42, 8.307, 21.94], [3.915, 5.584, 22.141], [9.162, 3.349, 19.785], [3.919, 0.338, 22.134], [5.666, 4.472, 22.432], [2.168, 3.098, 23.901], [10.212, 2.64, 13.928], [7.792, 5.881, 17.2], [4.158, 9.462, 17.98], [0.414, 7.059, 23.523], [8.298, 7.136, 15.008], [4.439, 8.363, 16.337], [9.164, 0.652, 23.947], [9.233, 9.202, 20.364], [7.418, 5.584, 22.14], [2.163, 4.471, 22.43], [3.918, 3.06, 21.944], [1.393, 6.974, 19.665], [5.337, 0.521, 11.001], [0.007, 0.629, 19.131], [6.525, 5.974, 15.203], [2.59, 6.963, 16.936], [10.008, 0.563, 12.468], [2.052, 2.898, 16.745], [1.416, 8.119, 16.332], [0.416, 8.66, 17.698], [6.287, 9.002, 15.795], [8.498, 4.704, 12.873], [7.778, 2.607, 13.869], [3.539, 4.768, 13.466], [1.243, 3.976, 15.64], [0.262, 5.403, 13.771], [9.024, 0.546, 18.129], [5.33, 6.644, 16.956], [5.77, 4.242, 20.314], [4.346, 3.335, 14.073], [0.075, 7.647, 15.369], [2.817, 0.608, 15.317], [4.7, 7.008, 14.444], [2.822, 8.782, 11.94]]}, "structure_after_r2SCAN": {"cell_angstrom": [10.5, 10.5, 29.0], "elements": "O O O O O Si Si O Si Si Si Si O O O O O O Si O O O Si O Si Si O Si Si O O O O O O Si O O O O Si O O O O Si Si Si O O O Si Si Si O O O O O O O Si O O O Si O O Si Si O O Hf Hf O Hf Hf O Hf O O O O O Hf O O O O Hf O O Hf Hf Hf Hf Hf O Hf O O Hf Hf O O O O O O O O Hf O O Hf O Hf O O O O O Hf O O Hf O O O O O Hf O O O O Hf O Hf O O O Hf O O O O Y O O Ge Ge O O O Y O O O Ge O O Ge O Ge O Ge", "tags": "11100010101011010011110001001100010111001110101101010011110111000111000021212112221112111112212111112221211122222222222121111112212221112112122211111111111111111111111", "positions_angstrom": [[7.499, 0.758, 9.614], [1.49, 7.417, 9.946], [6.019, 3.978, 14.534], [3.056, 2.138, 5.165], [9.836, 2.84, 7.458], [6.588, 8.017, 8.415], [8.795, 4.774, 11.271], [6.633, 6.939, 7.211], [2.811, 8.19, 9.228], [5.746, 5.693, 6.723], [4.071, 6.374, 13.153], [9.728, 3.36, 5.904], [9.502, 9.684, 10.304], [1.713, 0.87, 14.061], [7.892, 8.933, 8.26], [1.474, 9.744, 11.375], [4.562, 0.267, 6.333], [6.863, 2.815, 7.398], [6.62, 6.526, 11.224], [9.599, 3.461, 10.778], [7.217, 2.248, 11.857], [6.43, 7.446, 9.908], [1.737, 2.535, 5.999], [1.404, 1.349, 7.075], [3.181, 6.99, 6.578], [0.763, 5.946, 9.951], [0.522, 5.616, 8.407], [4.098, 9.515, 7.199], [10.368, 9.727, 11.665], [6.186, 10.406, 13.421], [2.936, 9.624, 8.351], [5.341, 8.984, 8.088], [10.031, 4.957, 6.029], [2.624, 9.338, 15.62], [1.696, 6.51, 6.177], [0.681, 1.628, 13.103], [3.76, 8.458, 10.5], [3.735, 9.987, 12.874], [3.284, 7.019, 8.213], [5.412, 4.876, 8.084], [4.952, 0.511, 12.558], [0.684, 1.933, 9.49], [2.764, 7.287, 12.759], [1.871, 3.975, 6.767], [1.386, 2.453, 11.916], [6.883, 3.196, 5.803], [10.544, 4.207, 14.671], [0.693, 3.113, 10.603], [3.531, 8.483, 6.076], [7.587, 7.14, 12.358], [0.426, 2.668, 5.043], [6.215, 10.519, 15.051], [5.512, 3.273, 8.198], [0.095, 1.511, 8.031], [9.898, 6.023, 10.908], [7.369, 5.171, 10.617], [1.481, 4.54, 10.424], [7.179, 1.233, 15.355], [6.562, 4.777, 5.674], [4.541, 2.023, 13.031], [10.111, 8.49, 12.625], [8.549, 10.171, 9.074], [9.449, 0.382, 7.933], [4.343, 6.039, 5.998], [8.344, 2.953, 5.196], [6.509, 1.629, 10.559], [5.695, 2.751, 9.699], [5.177, 6.24, 11.952], [0.892, 5.282, 6.869], [4.426, 1.811, 5.956], [4.299, 2.592, 7.379], [5.72, 2.302, 5.108], [7.534, 1.94, 23.561], [9.182, 4.209, 17.591], [2.281, 0.797, 23.981], [9.209, 7.52, 16.862], [4.033, 1.947, 23.561], [5.278, 1.99, 19.508], [0.76, 2.612, 19.875], [2.278, 6.05, 23.989], [0.53, 3.2, 21.982], [9.281, 8.49, 23.93], [7.78, 0.883, 19.319], [9.144, 4.25, 15.54], [4.063, 0.255, 19.569], [5.786, 0.796, 23.984], [0.822, 3.594, 18.098], [4.587, 0.183, 15.484], [2.682, 1.907, 19.738], [7.224, 2.782, 19.863], [7.181, 3.942, 18.253], [0.528, 5.725, 22.174], [4.028, 7.2, 23.558], [0.742, 8.918, 19.772], [9.281, 9.858, 22.452], [6.139, 5.821, 18.598], [7.478, 9.186, 19.75], [3.309, 3.847, 17.76], [9.378, 6.849, 13.325], [7.04, 7.342, 19.379], [9.278, 6.048, 23.991], [0.53, 1.943, 23.562], [5.782, 9.861, 22.456], [5.717, 9.897, 20.369], [5.78, 6.052, 23.988], [2.374, 9.845, 20.324], [8.525, 9.445, 17.82], [2.091, 4.379, 20.279], [7.533, 0.475, 22.163], [5.78, 3.238, 23.936], [9.282, 3.235, 23.944], [2.28, 9.864, 22.452], [2.278, 8.491, 23.924], [0.53, 8.451, 21.971], [7.531, 7.197, 23.561], [0.53, 0.478, 22.166], [9.28, 4.607, 22.469], [7.54, 3.198, 21.982], [5.777, 8.493, 23.93], [9.17, 2.117, 17.214], [4.032, 8.452, 21.972], [3.456, 2.595, 15.342], [2.069, 5.731, 18.498], [4.104, 5.659, 19.082], [2.035, 1.245, 16.827], [3.974, 3.604, 19.748], [10.37, 5.999, 17.685], [7.536, 8.447, 21.974], [4.03, 5.724, 22.175], [9.268, 3.487, 19.809], [4.034, 0.478, 22.168], [5.781, 4.612, 22.466], [2.283, 3.238, 23.936], [10.272, 2.728, 13.927], [7.862, 5.988, 17.204], [4.253, 9.598, 18.009], [0.529, 7.199, 23.558], [8.374, 7.198, 15.017], [4.508, 8.481, 16.363], [9.28, 0.792, 23.982], [9.343, 9.339, 20.397], [7.533, 5.724, 22.174], [2.278, 4.611, 22.465], [4.033, 3.2, 21.979], [1.474, 7.117, 19.678], [5.347, 0.562, 11.014], [0.109, 0.77, 19.164], [6.57, 6.073, 15.215], [2.664, 7.089, 16.97], [10.066, 0.614, 12.5], [2.144, 3.013, 16.768], [1.483, 8.24, 16.37], [0.502, 8.795, 17.733], [6.37, 9.079, 15.8], [8.553, 4.76, 12.876], [7.828, 2.691, 13.841], [3.584, 4.833, 13.492], [1.326, 4.062, 15.639], [0.314, 5.488, 13.776], [9.13, 0.68, 18.156], [5.411, 6.771, 16.988], [5.885, 4.401, 20.348], [4.414, 3.41, 14.08], [0.147, 7.768, 15.404], [2.892, 0.714, 15.351], [4.734, 7.082, 14.468], [2.855, 8.832, 11.933]]}, "run_times": ["melt and quench of 2 cells with the learned potential PET-MAD, 64 runs (167 atoms): 2,322 to 6,673 s each on 4 vCPUs (AMD EPYC, Intel Xeon).", "r²SCAN relaxation, 127 runs (167 atoms): 107 to 737 s each on 16 vCPUs (AMD EPYC, Intel Xeon).", "HSE06 single point, 4 runs (167 atoms): 471 to 529 s each on 16 vCPUs (AMD EPYC)."]}